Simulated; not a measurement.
{"formula": "MnSeO4·H2O", "space_group": "C2/c", "property": "phonon spectrum", "method": {"name": "harmonic phonons by finite displacements in r²SCAN+U", "program": "The DFT code for the forces and phonopy 4.13 for the interpolation, with our own scripts for the force constants and sums", "known_error": "In our tests of r²SCAN on magnetic insulators, mostly with a U, the highest optical frequency at Γ, without any longitudinal shift, was typically 1% from the measured one and at worst 35% (17 crystals), and the entropy, which lacks the spins' part, up to 22% too low (4)."}, "notes": ["The force constants are from frozen waves at 6 distinct wavevectors, on a superlattice that is at least 10 Å across.", "The LO–TO splitting is from Born charges and ε∞ found by perturbation theory with PBEsol+U, on the crystal as relaxed in PBEsol+U, with a U of 3.9 eV on Mn, so the longitudinal modes and the highest frequency are less sure than the rest.", "The optical frequencies at Γ are without the shift of the longitudinal modes.", "The sums over the modes are given whether or not the crystal survives to each temperature, and leave out anharmonicity, thermal expansion and the spins' part.", "An instability between the calculated wavevectors could be missed, as could a weak one to a uniform strain.", "The Debye temperature is that of a Debye spectrum with the same mean frequency, and can lie far from the usual one, which rests on the sound waves.", "Wavevectors q are in the reciprocal axes of the conventional cell. After ≡ comes the shortest equivalent one.", "The remaining notes are on the crystal's structure and ground state.", "In our tests on oxides of divalent Mn or Ni, the gap in r²SCAN with a U was mostly too narrow, by up to 1.8 eV.", "r²SCAN+U can choose the wrong magnetic order, or give one to a crystal that really has none."], "caution": "Some of these results are doubtful; see the notes after them.", "structure": {"cell": {"a": 7.106, "b": 8.265, "c": 7.884, "beta": 116.13}, "sites": [["Mn", "4c", 0.25, 0.25, 0], ["H", "8f", 0.0834, 0.0411, 0.7076], ["Se", "4e", 0, 0.4137, 0.25], ["O", "4e", 0, 0.8886, 0.25], ["O", "8f", 0.0119, 0.3017, 0.0836], ["O", "8f", 0.2109, 0.4695, 0.8408]], "relaxed_in": "r²SCAN+U (U = 1.7 eV on Mn)", "starting_structure": "a calculated one from the Materials Project"}, "values": {"has_imaginary_modes": false, "highest_frequency_cm-1": 3406, "optical_frequencies_at_gamma_cm-1": [47, 85, 89, 90, 104, 117, 142, 150, 150, 196, 199, 200, 209, 220, 232, 237, 254, 257, 278, 282, 284, 307, 313, 385, 398, 406, 414, 426, 431, 433, 437, 662, 666, 804, 818, 821, 825, 854, 867, 872, 877, 888, 895, 915, 931, 1596, 1605, 3305, 3316, 3320, 3323], "highest_longitudinal_frequency_at_gamma_cm-1": 3406, "frequencies_at_zone_boundary_cm-1": {"q = (1/2, 1/2, 1/2)": [39, 58, 70, 82, 89, 90, 110, 120, 130, 145, 147, 170, 189, 189, 204, 213, 218, 223, 258, 264, 266, 278, 279, 294, 304, 304, 377, 399, 408, 419, 420, 430, 464, 465, 658, 674, 812, 819, 824, 834, 862, 869, 870, 888, 891, 910, 927, 928, 1602, 1604, 3303, 3309, 3345, 3352], "q = (0, 0, 1/2)": [40, 40, 69, 69, 82, 82, 98, 98, 121, 121, 160, 160, 174, 174, 217, 217, 238, 238, 253, 253, 261, 261, 291, 291, 310, 310, 394, 394, 418, 418, 430, 430, 435, 435, 669, 669, 818, 818, 827, 827, 857, 857, 874, 874, 902, 902, 942, 942, 1601, 1601, 3310, 3310, 3323, 3323], "q = (1/2, 1/2, 0)": [48, 54, 72, 89, 98, 106, 112, 113, 130, 130, 147, 164, 177, 188, 209, 217, 231, 242, 242, 246, 271, 274, 285, 292, 302, 303, 384, 388, 410, 422, 425, 426, 464, 464, 662, 664, 817, 820, 825, 844, 854, 869, 878, 891, 902, 907, 917, 926, 1598, 1608, 3303, 3312, 3341, 3354], "q = (1, 0, 0) ≡ (0, 1, 0)": [59, 75, 77, 85, 99, 106, 117, 124, 134, 141, 148, 160, 176, 197, 198, 218, 223, 230, 257, 258, 267, 280, 282, 283, 297, 317, 399, 404, 407, 413, 419, 435, 438, 447, 659, 661, 807, 822, 826, 827, 874, 874, 878, 893, 896, 906, 909, 929, 1602, 1619, 3312, 3321, 3323, 3329], "q = (1, 0, 1/2) ≡ (0, 1, 1/2)": [78, 78, 93, 93, 102, 102, 118, 118, 122, 122, 169, 169, 172, 172, 220, 220, 235, 235, 241, 241, 273, 273, 286, 286, 301, 301, 399, 399, 416, 416, 423, 423, 445, 445, 660, 660, 823, 823, 828, 828, 867, 867, 875, 875, 912, 912, 918, 918, 1610, 1610, 3318, 3318, 3325, 3325]}, "dispersion_cm-1": {"(ζ, 0, 0)": {"ζ = 0": [0, 0, 0, 47, 85, 90, 90, 104, 127, 146, 149, 150, 196, 199, 209, 213, 220, 237, 238, 254, 278, 282, 283, 284, 307, 313, 385, 398, 406, 414, 431, 433, 437, 470, 662, 670, 818, 821, 825, 854, 867, 868, 872, 888, 890, 915, 916, 931, 1596, 1605, 3305, 3316, 3323, 3382], "ζ = 1/2*": [58, 61, 80, 92, 97, 101, 102, 113, 123, 127, 155, 156, 185, 201, 205, 206, 219, 227, 258, 262, 264, 281, 286, 290, 303, 306, 380, 388, 408, 415, 426, 433, 461, 467, 662, 664, 818, 820, 826, 837, 868, 870, 886, 886, 894, 912, 916, 925, 1597, 1608, 3301, 3313, 3342, 3361], "ζ = 1": [59, 75, 77, 85, 99, 106, 117, 124, 134, 141, 148, 160, 176, 197, 198, 218, 223, 230, 257, 258, 267, 280, 282, 283, 297, 317, 399, 404, 407, 413, 419, 435, 438, 447, 659, 661, 807, 822, 826, 827, 874, 874, 878, 893, 896, 906, 909, 929, 1602, 1619, 3312, 3321, 3323, 3329]}, "(0, ζ, 0)": {"ζ = 0": [0, 0, 0, 47, 86, 89, 90, 104, 117, 142, 149, 151, 196, 200, 209, 220, 227, 232, 237, 257, 257, 278, 282, 303, 307, 315, 385, 398, 407, 414, 426, 431, 433, 456, 662, 666, 804, 818, 825, 834, 854, 872, 877, 884, 895, 909, 915, 931, 1596, 1607, 3305, 3320, 3323, 3331], "ζ = 1/2*": [24, 59, 78, 78, 87, 99, 108, 120, 122, 125, 151, 153, 182, 190, 213, 221, 227, 240, 246, 251, 259, 278, 284, 288, 304, 317, 395, 396, 405, 410, 428, 435, 435, 452, 660, 664, 806, 820, 825, 830, 863, 873, 881, 886, 898, 904, 918, 924, 1599, 1613, 3309, 3320, 3323, 3330], "ζ = 1": [59, 75, 77, 85, 99, 106, 117, 124, 134, 141, 148, 160, 176, 197, 198, 218, 223, 230, 257, 258, 267, 280, 282, 283, 297, 317, 399, 404, 407, 413, 419, 435, 438, 447, 659, 661, 807, 822, 826, 827, 874, 874, 878, 893, 896, 906, 909, 929, 1602, 1619, 3312, 3321, 3323, 3329]}, "(0, 0, ζ)": {"ζ = 0": [0, 0, 0, 47, 85, 90, 93, 104, 128, 146, 149, 150, 196, 199, 209, 215, 220, 236, 237, 254, 258, 282, 284, 299, 307, 313, 385, 406, 414, 417, 428, 431, 433, 437, 662, 676, 818, 819, 821, 825, 854, 867, 872, 883, 888, 915, 931, 942, 1596, 1605, 3305, 3316, 3323, 3323], "ζ = 1/4*": [27, 30, 48, 56, 82, 85, 97, 103, 125, 133, 151, 158, 180, 192, 213, 218, 225, 240, 244, 254, 257, 275, 287, 296, 308, 312, 387, 402, 416, 418, 429, 431, 434, 436, 664, 674, 817, 820, 822, 827, 854, 863, 872, 880, 893, 911, 935, 943, 1597, 1604, 3306, 3314, 3323, 3323], "ζ = 1/2": [40, 40, 69, 69, 82, 82, 98, 98, 121, 121, 160, 160, 174, 174, 217, 217, 238, 238, 253, 253, 261, 261, 291, 291, 310, 310, 394, 394, 418, 418, 430, 430, 435, 435, 669, 669, 818, 818, 827, 827, 857, 857, 874, 874, 902, 902, 942, 942, 1601, 1601, 3310, 3310, 3323, 3323]}}, "density_of_states": {"bin_width_cm-1": 200, "percent_of_modes": [26, 25, 12, 4, 22, 0, 0, 1, 3, 0, 0, 0, 0, 0, 0, 0, 7, 0]}, "mean_frequency_cm-1": 674, "mean_frequency_by_element_cm-1": {"Mn": 184, "H": 1689, "Se": 335, "O": 433}, "debye_temperature_of_the_mean_frequency_K": 1292, "widest_gap_cm-1": 1682, "branch_groups": [{"branches": 26, "range_cm-1": [0, 318], "kinetic_energy_percent": {"O": 61, "Mn": 22, "Se": 14}}, {"branches": 8, "range_cm-1": [377, 484], "kinetic_energy_percent": {"O": 81, "Se": 14}}, {"branches": 2, "range_cm-1": [657, 691], "kinetic_energy_percent": {"H": 84, "O": 15}}, {"branches": 12, "range_cm-1": [804, 944], "kinetic_energy_percent": {"O": 57, "H": 32, "Se": 10}}, {"branches": 2, "range_cm-1": [1596, 1619], "kinetic_energy_percent": {"H": 94}}, {"branches": 4, "range_cm-1": [3301, 3406], "kinetic_energy_percent": {"H": 94}}], "zero_point_energy_meV_per_atom": 125.3, "vibrational_free_energy_meV_per_atom": {"50 K": 125, "100 K": 123, "200 K": 114, "298 K": 99, "600 K": 22, "1000 K": -129}, "vibrational_entropy_J_per_K_mol_atoms": {"50 K": 1.7, "100 K": 5.3, "200 K": 12.2, "298 K": 17.9, "600 K": 30.5, "1000 K": 41.4}, "isochoric_heat_capacity_J_per_K_mol_atoms": {"50 K": 3.2, "100 K": 7.4, "200 K": 12.7, "298 K": 15.8, "600 K": 20.2, "1000 K": 22.2}, "isochoric_specific_heat_at_298_K_J_per_g_K": 0.657, "mean_on_site_force_constant_N_per_m": {"Mn": 142, "H": 249, "Se": 943, "O": 316}, "rms_displacement_along_one_axis_at_298_K_Å": null, "rms_displacement_along_one_axis_at_0_K_Å": null, "rms_displacement_by_axis_at_298_K_Å": null}, "ground_state": {"method": "r²SCAN+U", "program": "dft", "energy_above_hull_meV_per_atom": 22, "magnetic_order": "antiferromagnetic"}, "notes_on_the_results": {"notes": ["No mode is imaginary at the wavevectors that were calculated. Between them the interpolation dips to 22i cm⁻¹ in a few modes, which is probably its own error. Calculated directly at q = (0, 1/4, 0), where it gave 22i, the lowest mode is 22 cm⁻¹.", "The zone's boundary is listed only where a wave doubles the cell. The softest mode there has 42% of its kinetic energy on Se, 41% on O and 16% on Mn. O moves furthest.", "The displacements are unsettled and may be far off, and the sums at 50 to 200 K are less sure than the rest, since they rest on the longest waves, which the interpolation makes too soft.", "The forces are those of its calculated antiferromagnetic order at 0 K.", "The dispersion's lines are in the reciprocal axes of the conventional cell, and run from Γ up to the wave that doubles the primitive cell. A point with * is interpolated, which is least sure for the lowest branches, and can make a real mode imaginary. At ζ = 0 the longitudinal modes have their shift for that direction. Here the interpolation may well make the lowest modes too soft."]}, "run_times": {"this_property": ["r²SCAN+U single point, 150 runs (spin-polarised): from 18 s (36 atoms, 48 k-points) to 4.0 min (144 atoms, 16 k-points) on 16 vCPUs, summing to 2.0 h.", "PBEsol+U single point (36 atoms, 24 k-points, spin-polarised): 22 s on 4 vCPUs (AMD EPYC).", "PBEsol+U single point (36 atoms, 120 k-points, spin-polarised): 20 s on 16 vCPUs (AMD EPYC).", "PBEsol+U relaxation (36 atoms, 24 k-points, spin-polarised, 8 steps): 16 s on 16 vCPUs (AMD EPYC).", "PBEsol+U single point with band energies, 2 runs (36 atoms, 120 k-points, spin-polarised): 23 s (bands at 10 k-points) and 41 s (bands at 71 k-points) on 16 vCPUs (AMD EPYC).", "PBEsol+U DFPT permittivity and Born charges with their ground state (36 atoms, 40 k-points, further k-points of its own for the field's response, spin-polarised): 60 s on 16 vCPUs (AMD EPYC).", "phonopy, phonon spectrum and thermal properties from given force constants (18 atoms): 6 s on 4 vCPUs (AMD EPYC).", "phonopy, phonon density of states from given force constants (18 atoms): 4 s on 4 vCPUs (AMD EPYC).", "phonopy, phonon dispersion from given force constants (18 atoms): 2 s on 4 vCPUs (AMD EPYC).", "Together these used 33 vCPU-hours."]}}